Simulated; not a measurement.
{"formula": "La2CrPt3As4", "space_group": "P-4m2", "property": "band gap", "method": {"name": "HSE06, without phonons or spin–orbit coupling", "program": "dft", "known_error": "In our tests HSE06 closed several narrow gaps, of up to 0.3 eV, and an optical one of 0.75 eV. A zero can also be false where the real crystal has a lower symmetry."}, "notes": ["The run keeps the crystal's symmetry, so it could miss a gap that needs orbitals or charges to order.", "The remaining notes are on the crystal's structure and ground state.", "r²SCAN puts the magnetic metals Cr, Fe and Co too low in energy beside many of their compounds, so one that has been made can seem unstable, most of all where that element is among its competing phases.", "r²SCAN can give a metal moments that are too large, or that the real one lacks, and can choose the wrong order."], "caution": "The crystal's structure or ground state is in some doubt; see the notes after the results.", "values": {"band_gap_eV": 0.0}, "structure": {"cell": {"a": 4.458, "c": 10.004}, "sites": [["La", "2g", 0, 0.5, 0.2547], ["Cr", "1a", 0, 0, 0], ["Pt", "1b", 0.5, 0.5, 0], ["Pt", "2g", 0, 0.5, 0.6158], ["As", "1c", 0.5, 0.5, 0.5], ["As", "1d", 0, 0, 0.5], ["As", "2g", 0, 0.5, 0.8676]], "relaxed_in": "r²SCAN", "starting_structure": "a calculated one from the Alexandria database"}, "ground_state": {"method": "r²SCAN", "program": "dft", "energy_above_hull_meV_per_atom": 103, "band_gap_eV": 0.0, "band_gap_with_spin_orbit_eV": 0.0, "magnetic_order": "antiferromagnetic", "kind_of_order_is_decided_in_this_method": false}, "notes_on_the_results": {"notes": ["The remaining notes are on the crystal's structure and ground state.", "The magnetic order is undecided, since the lowest states are too close to rank with confidence."]}, "run_times": {"this_property": ["HSE06 single point with band energies (20 atoms, 36 k-points, bands at 7 k-points, spin-polarised): 69 s on 32 vCPUs (AMD EPYC).", "HSE06 single point (20 atoms, 36 k-points, spin-polarised): 62 s on 16 vCPUs (AMD EPYC).", "Together these used 53 vCPU-minutes."]}}